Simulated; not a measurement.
{"formula": "Li2BaThBr8", "space_group": "P2/m", "property": "band gap", "method": {"name": "HSE06, without phonons or spin–orbit coupling, but for the values that name the coupling", "program": "dft"}, "notes": ["The change that spin–orbit coupling makes to the gap is from HSE06 made self-consistent with it."], "structure": {"cell": {"a": 6.557, "b": 9.389, "c": 6.575, "beta": 95.42}, "sites": [["Li", "2i", 0, 0.1916, 0], ["Ba", "1g", 0.5, 0, 0.5], ["Th", "1h", 0.5, 0.5, 0.5], ["Br", "2m", 0.2174, 0, 0.8567], ["Br", "2n", 0.2496, 0.5, 0.819], ["Br", "4o", 0.2434, 0.2759, 0.3198]], "relaxed_in": "r²SCAN+rVV10", "starting_structure": "a calculated one from the Alexandria database"}, "values": {"band_gap_eV": 4.66, "gap_type": "direct", "valence_top_at": "Γ", "conduction_bottom_at": "Γ", "least_direct_gap_eV": 4.66, "band_gap_with_spin_orbit_eV": 4.58, "least_direct_gap_with_spin_orbit_eV": 4.58}, "ground_state": {"method": "r²SCAN+rVV10", "program": "dft", "energy_above_hull_meV_per_atom": 101, "band_gap_eV": 3.96, "band_gap_with_spin_orbit_eV": 3.8, "magnetic_order": "none"}, "notes_on_the_results": {"on_the_method": {"known_error": "In our tests on ten ionic halides to which it gave 4 to 6 eV, HSE06 was 1.1 to 2.6 eV narrower than the measured band gap."}}, "run_times": {"this_property": ["HSE06 single point with band energies, 2 runs (12 atoms): 10 s (8 k-points, bands at 1 k-point) and 35 s (20 k-points, bands at 10 k-points) on 16 vCPUs (Intel Xeon).", "HSE06+SOC single point with band energies (12 atoms, 8 k-points, bands at 1 k-point): 67 s on 16 vCPUs (Intel Xeon).", "Together these used 30 vCPU-minutes."]}}